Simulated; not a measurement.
{"formula": "Rb2Ni3PdF12", "space_group": "R-3m", "property": "orbital make-up of the electronic states", "method": {"name": "r²SCAN+U (U = 2.4 eV on Ni), with Löwdin's projections of the states", "program": "our DFT code", "known_error": "In our tests on eleven compounds of Cr to Ni, VASP's U, which acts on other orbitals than our DFT code's, gave the d states 1 to 9 points more of the valence edge, in one made the lowest empty state another band's, and moved the d states' centre up by up to 0.4 eV and the anion's p down by up to 0.6 in the five where those were compared, while another choice of orbitals often changes a share by 10 to 60% of itself."}, "notes": ["Our DFT code projects the states on free atoms' orbitals, made orthogonal by Löwdin's method, and our own script averages over energy, so counts and shares are approximate.", "A shell's centre is the mean energy of the middle 80% of its filled states, over all its element's atoms, and its marks are the means around their 10% and 90% points. Its count includes its share of the bonds, so a formally empty shell has one too.", "What a shell has below the lowest energy that is counted, as in the 2s bands of N, O and F, is left out, so its count can be short.", "Energies are from the valence-band top, and states are counted down to −12 eV, or −17 for Rb 4p. A shell may have gaps between its marks, so its centre is a mean and needn't be a level. Weight in a distant band can pull a mark far out, and the centre too.", "The U lowers the filled states of the shell that it acts on and raises the empty ones, so these figures depend on its size.", "The shares of the highest filled and the lowest empty state are means over any states that are degenerate with them. Those within 0.3 eV can differ, since a flatter band nearby can outweigh that state.", "The rest of the states lies in shells that aren't named, such as most elements' outer s, or in no orbital, as between the atoms. Most metals' empty p shells aren't projected on, so their neighbours' counts and shares take in part of that weight.", "These states are calculated without spin–orbit coupling, which would split Rb 4p.", "The remaining notes are on the crystal's structure and ground state.", "In our tests on five chlorides and bromides, the gap in r²SCAN with a U was up to 1.5 eV too narrow. We have tested no fluoride, whose gap may be several eV too narrow.", "r²SCAN+U can choose the wrong magnetic order, or give one to a crystal that really has none."], "caution": "The crystal's structure or ground state is in some doubt; see the notes after the results.", "structure": {"cell": {"a": 7.21, "c": 18.139}, "sites": [["Rb", "6c", 0, 0, 0.394], ["Ni", "9d", 0.5, 0, 0.5], ["Pd", "3a", 0, 0, 0], ["F", "18h", 0.1302, 0.8698, 0.9432], ["F", "18h", 0.1333, 0.8667, 0.1916]], "relaxed_in": "r²SCAN+U (U = 2.4 eV on Ni)", "starting_structure": "a calculated one from the Alexandria database"}, "values": {"filled_shells": {"Rb 4p": {"electrons_per_atom": 6.0, "centre_eV": -9.04, "lower_mark_eV": -9.2, "upper_mark_eV": -8.9}, "Ni 3d": {"electrons_per_atom": 8.1, "centre_eV": -2.14, "lower_mark_eV": -5.1, "upper_mark_eV": -0.6}, "Pd 4d": {"electrons_per_atom": 7.6, "centre_eV": -4.85, "lower_mark_eV": -7.7, "upper_mark_eV": -1.9}, "F 2p": {"electrons_per_atom": 5.7, "centre_eV": -3.75, "lower_mark_eV": -6.3, "upper_mark_eV": -1.5}}, "shares_within_0.3_eV_of_the_valence_band_top_percent": {"F 2p": 51, "Ni 3d": 47, "the rest": 2}, "shares_within_0.3_eV_of_the_conduction_band_bottom_percent": {"Pd 4d": 49, "F 2p": 43, "Ni 3d": 4, "the rest": 5}, "shares_of_the_highest_filled_state_percent": {"F 2p": 53, "Ni 3d": 45, "the rest": 1}, "shares_of_the_lowest_empty_state_percent": {"Pd 4d": 50, "F 2p": 42, "Ni 3d": 3, "the rest": 6}, "other_spins_edge_below_the_valence_band_top_eV": 0.23, "other_spins_edge_above_the_conduction_band_bottom_eV": 0.02, "top_and_bottom_have_opposite_spins": false}, "ground_state": {"method": "r²SCAN+U", "program": "our DFT code", "energy_above_hull_meV_per_atom": 56, "magnetic_order": "ferrimagnetic", "kind_of_order_is_decided_in_this_method": false}, "notes_on_the_results": {"notes": ["The highest energy at which Rb 4p holds most of the states is −8.91 eV, and the next band begins 1.00 eV above that.", "The remaining notes are on the crystal's structure and ground state.", "The magnetic order is undecided, since the lowest states are too close to rank with confidence."]}, "run_times": {"this_property": ["Our DFT code, r²SCAN+U single point with density of states (18 atoms, 5×5×5 k-mesh, 10×10×10 k-mesh for the density of states, spin-polarised): 58 s on 16 vCPUs (AMD EPYC)."]}}